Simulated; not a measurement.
{"material": "Co(0001) on NaCl(001) (rock salt structure)", "family": "metal films on oxides and halides", "design": {"metal": "Co(0001)", "substrate": "NaCl(001)"}, "interface": "Co(0001) on NaCl(001) (rock salt structure)", "metal_structure": "hcp", "model": "A clean film on a clean face, at 0 K. It is strained to a common cell with at least six of its atoms to a layer, and never to a smaller one or a multiple of that, even where the two lattices match, so it usually meets the face at many different sites. The work of adhesion is the work to part them, or twice the metal's surface energy if that is less. The contact angle follows from it by the Young–Dupré equation.", "method": "r²SCAN+rVV10 with PAW at 450 eV, in the DFT code. The learned potential PET-MAD searched for the face's reconstruction and the film's placing, and DFT relaxed the lowest that it found, with the ceramic's lower half held and the film's outer layers rigid. There is no dipole correction. Each material's crystal and surface energy, and an insulator's band edges, were calculated once beforehand, and aren't among this design's timed runs.", "check_against_measurements": {"summary": "The work of adhesion was compared with published wetting, mostly read at second hand (Harding 1970, Ogino 1973, Li 1992, Gladkikh 2015, and others). Nearly all is of liquid drops, whose works were divided by 0.78, the median ratio of the liquids' measured tensions to the calculated surface energies. On 46 pairs, changes were 0.73 J/m² off, against 0.84 for predicting none, but changes of substrate alone were no better than predicting none, and Fe, Co and Ni on silica came out about 1 J/m² too low. So the least change is supported only for a change of metal. A single contact angle, fitted to all pairs, does better, at 0.60. Pairs that reacted in the laboratory were left out, though some are allowed here, such as Ti on MgO. The angle was not scored, and the height and the barrier are unchecked. Three pairs that were found later, on Y₂O₃ and BaTiO₃, were missed by 0.4 to 0.6 J/m², and leave those figures nearly as they are. Only 16 of the listed crystals were compared, so the rest are unchecked, as are films of Sb, Bi and compounds.", "properties": {"work of adhesion": {"bar": "missed, with an error in a change of 0.73 J/m² where at most 0.45 was allowed, and 73% of signs right where 80% were needed", "least_change_taken_as_resolved": "0.8 J/m²"}}, "failed": {"a work of adhesion's change between two substrates": "an error in a change of 0.68 J/m², against a bar of 0.45 and 0.60 for predicting no change"}}, "warnings": ["The pair was screened for reactions by a potential with no spin, which can miss this metal's."], "work_of_adhesion_J_per_m2": 0.43, "work_to_part_J_per_m2": 0.43, "work_to_part_before_sides_relax_J_per_m2": 0.5, "work_to_part_by_PET_MAD_J_per_m2": 0.36, "given_back_as_sides_relax_J_per_m2": {"film": 0.06, "ceramic": 0.01}, "contact_angle_degrees": 146, "metal_surface_energy_J_per_m2": 2.55, "ceramic_surface_energy_mean_of_both_faces_J_per_m2": 0.27, "first_layer_above_highest_ceramic_atom_angstrom": 2.82, "first_layer_to_nearest_ceramic_atom": {"Co–Na": {"least_angstrom": 3.02, "mean_angstrom": 3.33, "film_atoms": 15, "film_atoms_near_the_least": 8, "near_means_within_angstrom": 0.35}, "Co–Cl": {"least_angstrom": 2.65, "mean_angstrom": 3.31, "film_atoms": 15, "film_atoms_near_the_least": 2, "near_means_within_angstrom": 0.35}}, "in_the_top_angstrom_of_a_cell_of_the_bare_face": "1 Cl and 1 Na", "area_angstrom2": 77.5, "film_principal_strains": [0.0102, -0.0279], "angle_as_laid_between_film_shortest_in_plane_bond_and_face_shortest_repeat_degrees": 12.5, "k_mesh": [3, 3, 1], "electron_barrier_with_HSE06_edges_eV": 2.87, "ceramic_HSE06_gap_on_its_mesh_eV": 6.65, "barrier_range_over_the_middle_atoms_eV": 0.15, "barrier_definition": "The bulk's HSE06 conduction edge, lined up on the electrostatic potential at the slab's middle atoms, less the slab's r²SCAN+rVV10 Fermi level. The range is the span of those atoms' line-ups. That span is between single sites of a thin, relaxed slab, and isn't the mean's error. In 173 test designs the innermost atoms alone moved the mean by at most about 0.25 eV.", "bulk_HSE06_and_r2SCAN_edges_seconds_on_16_CPUs": 3, "structure_relaxed_by_PET_MAD": {"cell_angstrom": [[3.937, 7.873, 0.0], [-7.873, 3.937, 0.0], [0.0, 0.0, 25.463]], "elements": ["Na", "Na", "Na", "Na", "Na", "Cl", "Cl", "Cl", "Cl", "Cl", "Na", "Na", "Na", "Na", "Na", "Cl", "Cl", "Cl", "Cl", "Cl", "Na", "Na", "Na", "Na", "Na", "Cl", "Cl", "Cl", "Cl", "Cl", "Co", "Co", "Co", "Co", "Co", "Co", "Co", "Co", "Co", "Co", "Co", "Co", "Co", "Co", "Co", "Co", "Co", "Co", "Co", "Co", "Co", "Co", "Co", "Co", "Co", "Co", "Co", "Co", "Co", "Co", "Co", "Co", "Co", "Co", "Co", "Co", "Co", "Co", "Co", "Co", "Co", "Co", "Co", "Co", "Co", "Co", "Co", "Co", "Co", "Co", "Co", "Co", "Co", "Co", "Co", "Co", "Co", "Co", "Co", "Co"], "positions_angstrom": [[-1.966, 5.905, 5.595], [-1.966, 9.842, 5.595], [-5.903, 5.905, 5.595], [1.97, 5.905, 5.595], [-1.966, 1.969, 5.595], [-3.935, 3.937, 5.5], [-3.935, 7.873, 5.5], [-7.872, 3.937, 5.5], [0.001, 3.937, 5.5], [0.001, 7.873, 5.5], [-3.937, 3.937, 8.342], [-3.937, 7.873, 8.342], [0.0, 0.0, 8.342], [-0.0, 3.937, 8.342], [-0.0, 7.873, 8.342], [-1.968, 5.905, 8.342], [-1.968, 9.842, 8.342], [-5.905, 5.905, 8.342], [1.968, 5.905, 8.342], [-1.968, 1.968, 8.342], [-1.848, 5.908, 11.249], [-1.964, 9.85, 11.218], [-6.024, 5.898, 11.249], [1.912, 5.957, 11.222], [-1.913, 1.928, 11.217], [-3.978, 3.975, 11.564], [-3.879, 7.863, 11.599], [-7.861, 3.884, 11.04], [0.009, 3.941, 11.021], [-0.015, 7.937, 11.04], [-1.928, 9.911, 14.158], [-2.712, 12.266, 14.114], [-5.068, 12.791, 14.135], [-7.417, 13.295, 14.12], [-1.154, 14.099, 14.149], [-3.494, 14.616, 14.122], [-5.829, 15.141, 14.142], [-0.321, 11.732, 13.924], [0.444, 15.932, 13.925], [-1.942, 16.475, 14.142], [-4.276, 16.991, 14.126], [1.252, 13.575, 14.155], [-0.352, 18.308, 14.117], [-2.703, 18.824, 14.139], [-5.047, 19.334, 14.108], [-0.564, 10.371, 15.984], [-1.343, 12.684, 15.969], [-3.71, 13.242, 16.012], [-6.087, 13.753, 16.01], [0.214, 14.568, 16.004], [-2.145, 15.064, 16.023], [-4.512, 15.601, 16.024], [-6.887, 16.117, 16.004], [1.772, 16.365, 15.975], [-0.551, 16.901, 15.979], [-2.929, 17.433, 16.02], [-5.294, 17.96, 16.007], [-2.939, 10.873, 16.026], [-5.294, 11.389, 16.019], [-3.733, 19.812, 16.023], [-1.902, 9.903, 17.959], [-2.69, 12.265, 17.959], [-5.052, 12.79, 17.959], [-7.414, 13.315, 17.959], [-1.115, 14.102, 17.959], [-3.477, 14.627, 17.959], [-5.839, 15.152, 17.959], [-0.328, 11.74, 17.959], [0.46, 15.939, 17.959], [-1.902, 16.464, 17.959], [-4.264, 16.989, 17.959], [1.247, 13.577, 17.959], [-0.328, 18.301, 17.959], [-2.69, 18.826, 17.959], [-5.052, 19.351, 17.959], [-0.59, 10.34, 19.963], [-1.377, 12.702, 19.963], [-3.739, 13.227, 19.963], [-6.101, 13.752, 19.963], [0.197, 14.54, 19.963], [-2.165, 15.064, 19.963], [-4.527, 15.589, 19.963], [-6.888, 16.114, 19.963], [1.772, 16.377, 19.963], [-0.59, 16.902, 19.963], [-2.952, 17.426, 19.963], [-5.314, 17.951, 19.963], [-2.952, 10.865, 19.963], [-5.314, 11.39, 19.963], [-3.739, 19.788, 19.963]]}, "structure_relaxed_by_DFT": {"cell_angstrom": [[3.937, 7.873, 0.0], [-7.873, 3.937, 0.0], [0.0, 0.0, 25.463]], "elements": ["Na", "Na", "Na", "Na", "Na", "Cl", "Cl", "Cl", "Cl", "Cl", "Na", "Na", "Na", "Na", "Na", "Cl", "Cl", "Cl", "Cl", "Cl", "Na", "Na", "Na", "Na", "Na", "Cl", "Cl", "Cl", "Cl", "Cl", "Co", "Co", "Co", "Co", "Co", "Co", "Co", "Co", "Co", "Co", "Co", "Co", "Co", "Co", "Co", "Co", "Co", "Co", "Co", "Co", "Co", "Co", "Co", "Co", "Co", "Co", "Co", "Co", "Co", "Co", "Co", "Co", "Co", "Co", "Co", "Co", "Co", "Co", "Co", "Co", "Co", "Co", "Co", "Co", "Co", "Co", "Co", "Co", "Co", "Co", "Co", "Co", "Co", "Co", "Co", "Co", "Co", "Co", "Co", "Co"], "positions_angstrom": [[-1.966, 5.905, 5.595], [-1.966, 9.842, 5.595], [-5.903, 5.905, 5.595], [1.97, 5.905, 5.595], [-1.966, 1.969, 5.595], [-3.935, 3.937, 5.5], [-3.935, 7.873, 5.5], [-7.872, 3.937, 5.5], [0.001, 3.937, 5.5], [0.001, 7.873, 5.5], [-3.937, 3.937, 8.342], [-3.937, 7.873, 8.342], [0.0, 0.0, 8.342], [0.0, 3.937, 8.342], [0.0, 7.873, 8.342], [-1.968, 5.905, 8.342], [-1.968, 9.842, 8.342], [-5.905, 5.905, 8.342], [1.968, 5.905, 8.342], [-1.968, 1.968, 8.342], [-1.923, 5.914, 11.113], [-1.961, 9.842, 11.118], [-5.94, 5.896, 11.116], [1.959, 5.917, 11.11], [-1.95, 1.956, 11.109], [-3.94, 3.954, 11.22], [-3.92, 7.861, 11.232], [-7.866, 3.914, 11.086], [0.004, 3.936, 11.094], [0.002, 7.892, 11.088], [-1.911, 9.906, 14.137], [-2.688, 12.267, 14.059], [-5.053, 12.799, 14.078], [-7.423, 13.303, 14.069], [-1.117, 14.118, 14.106], [-3.469, 14.633, 14.044], [-5.839, 15.144, 14.1], [-0.323, 11.741, 13.845], [0.449, 15.944, 13.841], [-1.906, 16.477, 14.096], [-4.272, 16.987, 14.044], [1.243, 13.569, 14.115], [-0.327, 18.327, 14.056], [-2.692, 18.827, 14.08], [-5.057, 19.356, 14.048], [-0.549, 10.376, 15.982], [-1.33, 12.703, 15.97], [-3.702, 13.251, 15.995], [-6.067, 13.756, 16.013], [0.235, 14.589, 15.983], [-2.14, 15.076, 16.019], [-4.498, 15.606, 15.995], [-6.879, 16.122, 15.988], [1.798, 16.377, 15.994], [-0.534, 16.91, 15.954], [-2.918, 17.441, 16.006], [-5.272, 17.957, 16.005], [-2.929, 10.894, 16.019], [-5.287, 11.401, 16.006], [-3.717, 19.806, 16.003], [-1.911, 9.906, 18.063], [-2.699, 12.268, 18.063], [-5.06, 12.793, 18.063], [-7.422, 13.318, 18.063], [-1.124, 14.105, 18.063], [-3.486, 14.63, 18.063], [-5.848, 15.155, 18.063], [-0.337, 11.743, 18.063], [0.451, 15.942, 18.063], [-1.911, 16.467, 18.063], [-4.273, 16.992, 18.063], [1.238, 13.58, 18.063], [-0.337, 18.304, 18.063], [-2.699, 18.829, 18.063], [-5.06, 19.354, 18.063], [-0.599, 10.343, 20.067], [-1.386, 12.705, 20.067], [-3.748, 13.23, 20.067], [-6.11, 13.755, 20.067], [0.188, 14.542, 20.067], [-2.174, 15.067, 20.067], [-4.536, 15.592, 20.067], [-6.898, 16.117, 20.067], [1.763, 16.379, 20.067], [-0.599, 16.904, 20.067], [-2.961, 17.429, 20.067], [-5.323, 17.954, 20.067], [-2.961, 10.868, 20.067], [-5.323, 11.393, 20.067], [-3.748, 19.791, 20.067]]}, "run_times": ["search of a film's placings with PET-MAD (90 atoms): 63 s on 16 vCPUs (AMD EPYC).", "r²SCAN+rVV10 relaxation of a slab, 5 runs (30 to 90 atoms): 17 to 786 s each on 16 vCPUs (AMD EPYC, Intel Xeon).", "r²SCAN+rVV10 levels of a slab (90 atoms): 314 s on 16 vCPUs (Intel Xeon)."]}